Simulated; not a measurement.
{"formula": "K2Li3GaO4", "space_group": "P2_1/c", "property": "spin–orbit splittings at the band edges", "method": {"name": "r²SCAN with spin–orbit coupling", "program": "dft", "known_error": "In our tests on 11 semiconductors with no atom heavier than tellurium, r²SCAN's split-off energies were typically 5% under the measured ones (in Carrier and Wei, arXiv:cond-mat/0403409), while its gaps are usually too narrow, and its spin splittings have had only one test against measurement (Sakano et al., arXiv:1205.3005)."}, "notes": ["The bands, and so the gap, were made self-consistent with spin–orbit coupling, with no atom moved.", "The crystal has an inversion, which with time reversal keeps every level twofold, so no band's spins are split.", "The remaining notes are on the crystal's structure and ground state.", "The gap in r²SCAN is typically 20 to 30% too narrow, by our tests."], "values": {"r²SCAN_gap_without_the_coupling_eV": 4.36, "r²SCAN_gap_with_the_coupling_eV": 4.36, "valence_top_at": "Γ", "conduction_bottom_at": "Γ", "valence_spin_splitting_meV": 0, "valence_spin_splitting_coefficient_α_eV_Å": 0, "conduction_spin_splitting_meV": 0, "conduction_spin_splitting_coefficient_α_eV_Å": 0}, "structure": {"cell": {"a": 5.513, "b": 8.754, "c": 10.902, "beta": 111.55}, "sites": [["K", "4e", 0.2031, 0.0076, 0.3612], ["K", "4e", 0.2192, 0.2254, 0.6077], ["Li", "4e", 0.1185, 0.738, 0.7013], ["Li", "4e", 0.1269, 0.009, 0.9297], ["Li", "4e", 0.4068, 0.5363, 0.2968], ["Ga", "4e", 0.3983, 0.7112, 0.5634], ["O", "4e", 0.2425, 0.5509, 0.6233], ["O", "4e", 0.2466, 0.1773, 0.8572], ["O", "4e", 0.2673, 0.6895, 0.3809], ["O", "4e", 0.2818, 0.6089, 0.1146]], "relaxed_in": "r²SCAN", "starting_structure": "a calculated one from the Materials Project"}, "ground_state": {"method": "r²SCAN", "program": "dft", "energy_above_hull_meV_per_atom": 0, "magnetic_order": "none"}, "notes_on_the_results": {"notes": ["Without the coupling, neither edge is a threefold level that lies clear of the other bands, so no split-off energy is given."]}, "run_times": {"this_property": ["r²SCAN+SOC single point with band energies (40 atoms, 24 k-points, with a search for the band edges over many further k-points): 51 s on 16 vCPUs (AMD EPYC)."]}}